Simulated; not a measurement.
{"formula": "ZrSn(PO4)2", "space_group": "C2/m", "property": "core-level shift in X-ray photoemission", "of": {"line": "P 2p", "reference": "CoP, in space group 62"}, "method": {"name": "r²SCAN without spin–orbit coupling, with a core electron taken out of one atom in a supercell of 48 atoms, and the valence electrons relaxed (ΔSCF). Our own script subtracts the reference crystal's result", "program": "VASP 6.6.1, with our DFT code and pydefect 0.10.1 for a charged supercell's images", "known_error": "In our tests on 16 lines of oxides with a gap, 11 shifts were 0.4 to 1.5 eV above the measured ones, by 1.1 on average, and the others, which were Ti's and those of the narrow-gap Bi₂O₂Se, were up to 0.8 below them."}, "notes": ["The hole leaves the supercell charged. The screening part includes a correction of +0.68 eV for its periodic images, with the electrons' permittivity of 3.3 to 3.7 that our DFT code gives in r²SCAN.", "Where P is bonded to oxygen or fluorine, as here, its line is less sure than usual. In our tests on oxides, a second code's shifts differed from VASP's by 0.3 to 0.5 eV.", "Counted from the valence band's top, as the known error's measurements of such crystals are too, a shift tells as much of that top as of the atom's charge. Counted from the Fermi level, as most spectra are, the line would lie higher by up to that top's real distance from the conduction band. The top is r²SCAN's, whose error differs between kinds of state, so a small shift between two crystals with unlike tops may be the functional's.", "A positive shift is a higher binding energy than the reference's. The initial-state part is from the level's depth in the ground state, and the screening part is positive where the hole is screened less well than in the reference. Satellites, vibrations and surfaces are left out.", "The level's depth is from the crystal's own cell, and the screening part from two runs of the supercell with the same settings, with the hole and without. There the hole's atom is a species of its own, and the others may have softer PAW files.", "The reference was calculated at its measured structure.", "The remaining notes are on the crystal's structure and ground state.", "The gap in r²SCAN is typically 20 to 30% too narrow, by our tests."], "values": {"binding_energy_from_the_valence_band_top_eV": 131.43, "binding_energy_shift_eV": 1.93, "initial_state_part_eV": -0.57, "screening_part_eV": 2.5, "counted_from": "the valence band's top", "reference_counted_from": "the Fermi level"}, "structure": {"cell": {"a": 8.357, "b": 5.371, "c": 7.499, "beta": 89.8}, "sites": [["Zr", "2a", 0, 0, 0], ["Sn", "2c", 0, 0, 0.5], ["P", "4i", 0.356, 0, 0.77], ["O", "4i", 0.2334, 0, 0.923], ["O", "4i", 0.2837, 0, 0.5866], ["O", "8j", 0.0373, 0.2647, 0.2038]], "relaxed_in": "r²SCAN", "starting_structure": "a calculated one from the Alexandria database"}, "ground_state": {"method": "r²SCAN", "program": "our DFT code", "energy_above_hull_meV_per_atom": 59, "magnetic_order": "none"}, "run_times": {"this_property": ["Our DFT code, r²SCAN DFPT permittivity and Born charges with their ground state (12 atoms, 48 k-points, further k-points of its own for the field's response): 15 s on 16 vCPUs (AMD EPYC).", "pydefect, image-charge correction: 1 s on 4 vCPUs (Intel Xeon).", "Its runs, timed or not, include those on its reference."]}}